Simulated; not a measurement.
{"series": "On amorphous AlOF, BL₃ hands one L to one Al atom, and leaves with one of the surface's halogen atoms", "what_changes": "the ligand L", "about": "These values are gathered from the members' own records, and the series may have further members that aren't given here. A pair of members is compared in the methods that have both. The methods disagree on it if two put it in opposite orders, each by more than any stated margin, and it's otherwise too close to tell if one is within that margin. Signs are counted likewise. A percentage is null where the mean size is within the margin. Agreement between methods doesn't show that they're right.", "quantities": [{"quantity": "the largest rise on the whole way from the reactants to the products, any desorption included, in eV", "methods_and_checks": ["A model of a step in thermal atomic layer etching. Materials and reagents are varied systematically, so this pair needn't be a known or workable etch. A star marks what is bound to the surface. Each gas is the one written molecule, though some would condense or form dimers, as those of Al and Ga do strongly. Plane-wave PAW DFT on slabs in the DFT code, with no zero-point terms. A learned potential proposed the structures, r²SCAN+rVV10 converged them, and any other method is a single point on those. This sort missed our check against the temperatures at which chlorosilanes begin to exchange Cl for F on fluoride powders, which tests only an order. Over 14 cases, the path's highest point over the free reagent in r²SCAN+rVV10 put 16 of 22 like pairs (73%) in the measured order, where the mark was 75% and chance gives 50%. No other reagent or sort of surface was tested. Si(CH₃)₄, which doesn't react, lay above SiCl₄ on 5 of the 5 fluorides that have both values, where the mark was 5 of 6. No single step's measured barrier was found. RPBE has no dispersion term, so can put a state that dispersion binds, as it does a large adsorbed molecule, far too high. The methods' agreement is therefore also counted without it. A search with twice the effort and another seed led DFT to a highest saddle or a product over 0.1 eV lower in 8 of 28 repeated cases (by up to 1.19 eV), and to another sort of outcome in 3. On bare oxides alone, it found a lower one in 4 of 7. "], "members": [{"member": "Br", "note": "F* + BBr₃ → Br* + BFBr₂. B goes to a bridging F of the same Al atom. The barrier counts from a state in which one of the gas's ligands is also bonded to another metal atom than the reacting one, and so includes its release from there. No path was converged up to one of its minima, so a higher saddle may lie there. Its starting surface lies 0.2 eV above its lowest form. Its own record lists a doubt. It counts from the gas bound at another site. ", "r²SCAN+rVV10": 0.95, "HSE06-D3(BJ)": 0.98, "rev-vdW-DF2": 0.9, "RPBE": 1.03, "ωB97M-V": 0.92}, {"member": "CH₃", "note": "F* + B(CH₃)₃ → CH₃* + BF(CH₃)₂. B goes to a terminal F that isn't bonded to that Al atom. A rearrangement probably hides the desorption's cost, so it may be far too low. Its starting surface lies 0.2 eV above its lowest form. Its own record lists a doubt.", "r²SCAN+rVV10": 1.49, "HSE06-D3(BJ)": 1.49, "rev-vdW-DF2": 1.45, "RPBE": 2.18, "ωB97M-V": 1.54}, {"member": "Cl", "note": "F* + BCl₃ → Cl* + BFCl₂. B goes to a bridging F of the same Al atom. The barrier counts from a state in which one of the gas's ligands is also bonded to another metal atom than the reacting one, and so includes its release from there. No path was converged up to one of its minima, so a higher saddle may lie there. Its starting surface lies 0.2 eV above its lowest form. Its own record lists a doubt. It counts from the gas bound at another site. ", "r²SCAN+rVV10": 0.99, "HSE06-D3(BJ)": 1.01, "rev-vdW-DF2": 0.91, "RPBE": 0.96, "ωB97M-V": 0.96}], "agreement": {"margin": 0.03, "all methods but RPBE": {"on_each_member's_sign": {"agree": 3, "disagree": 0}, "on_each_pair's_order": {"agree": 2, "disagree": 0, "too_close_to_tell": 1}}, "all methods": {"on_each_member's_sign": {"agree": 3, "disagree": 0}, "on_each_pair's_order": {"agree": 2, "disagree": 1}}, "HSE06-D3(BJ) against r²SCAN+rVV10": {"on_each_member's_sign": {"agree": 3, "disagree": 0}, "on_each_pair's_order": {"agree": 2, "disagree": 0, "too_close_to_tell": 1}, "mean_difference": 0.0167, "mean_absolute_difference_as_percent_of_the_mean_size": 1.5, "mean_absolute_difference_in_changes_between_members_as_percent_of_their_mean_size": 5.6}, "rev-vdW-DF2 against r²SCAN+rVV10": {"on_each_member's_sign": {"agree": 3, "disagree": 0}, "on_each_pair's_order": {"agree": 2, "disagree": 0, "too_close_to_tell": 1}, "mean_difference": -0.0567, "mean_absolute_difference_as_percent_of_the_mean_size": 5.0, "mean_absolute_difference_in_changes_between_members_as_percent_of_their_mean_size": 7.4}, "ωB97M-V against r²SCAN+rVV10": {"on_each_member's_sign": {"agree": 3, "disagree": 0}, "on_each_pair's_order": {"agree": 3, "disagree": 0}, "mean_difference": -0.00333, "mean_absolute_difference_as_percent_of_the_mean_size": 3.2, "mean_absolute_difference_in_changes_between_members_as_percent_of_their_mean_size": 14.8}, "RPBE against r²SCAN+rVV10": {"on_each_member's_sign": {"agree": 3, "disagree": 0}, "on_each_pair's_order": {"agree": 2, "disagree": 1}, "mean_difference": 0.247, "mean_absolute_difference_as_percent_of_the_mean_size": 23.3, "mean_absolute_difference_in_changes_between_members_as_percent_of_their_mean_size": 133.3}}}, {"quantity": "the saddle's energy from the gas, in eV", "methods_and_checks": ["A model of a step in thermal atomic layer etching. Materials and reagents are varied systematically, so this pair needn't be a known or workable etch. A star marks what is bound to the surface. Each gas is the one written molecule, though some would condense or form dimers, as those of Al and Ga do strongly. Plane-wave PAW DFT on slabs in the DFT code, with no zero-point terms. A learned potential proposed the structures, r²SCAN+rVV10 converged them, and any other method is a single point on those. This sort missed our check against the temperatures at which chlorosilanes begin to exchange Cl for F on fluoride powders, which tests only an order. Over 14 cases, the path's highest point over the free reagent in r²SCAN+rVV10 put 16 of 22 like pairs (73%) in the measured order, where the mark was 75% and chance gives 50%. No other reagent or sort of surface was tested. Si(CH₃)₄, which doesn't react, lay above SiCl₄ on 5 of the 5 fluorides that have both values, where the mark was 5 of 6. No single step's measured barrier was found. RPBE has no dispersion term, so can put a state that dispersion binds, as it does a large adsorbed molecule, far too high. The methods' agreement is therefore also counted without it. A search with twice the effort and another seed led DFT to a highest saddle or a product over 0.1 eV lower in 8 of 28 repeated cases (by up to 1.19 eV), and to another sort of outcome in 3. On bare oxides alone, it found a lower one in 4 of 7. "], "members": [{"member": "Br", "note": "F* + BBr₃ → Br* + BFBr₂. B goes to a bridging F of the same Al atom. The barrier counts from a state in which one of the gas's ligands is also bonded to another metal atom than the reacting one, and so includes its release from there. No path was converged up to one of its minima, so a higher saddle may lie there. Its starting surface lies 0.2 eV above its lowest form. Its own record lists a doubt.", "r²SCAN+rVV10": -0.19, "HSE06-D3(BJ)": -0.26, "rev-vdW-DF2": -0.02, "RPBE": 1.03, "ωB97M-V": -0.27}, {"member": "CH₃", "note": "F* + B(CH₃)₃ → CH₃* + BF(CH₃)₂. B goes to a terminal F that isn't bonded to that Al atom. Its starting surface lies 0.2 eV above its lowest form. Its own record lists a doubt.", "r²SCAN+rVV10": 0.99, "HSE06-D3(BJ)": 1.04, "rev-vdW-DF2": 1.15, "RPBE": 2.18, "ωB97M-V": 1.04}, {"member": "Cl", "note": "F* + BCl₃ → Cl* + BFCl₂. B goes to a bridging F of the same Al atom. The barrier counts from a state in which one of the gas's ligands is also bonded to another metal atom than the reacting one, and so includes its release from there. No path was converged up to one of its minima, so a higher saddle may lie there. Its starting surface lies 0.2 eV above its lowest form. Its own record lists a doubt. ", "r²SCAN+rVV10": -0.11, "HSE06-D3(BJ)": -0.11, "rev-vdW-DF2": 0.02, "RPBE": 0.96, "ωB97M-V": -0.16}], "agreement": {"margin": 0.03, "all methods but RPBE": {"on_each_member's_sign": {"agree": 1, "disagree": 0, "too_close_to_tell": 2}, "on_each_pair's_order": {"agree": 3, "disagree": 0}}, "all methods": {"on_each_member's_sign": {"agree": 1, "disagree": 2}, "on_each_pair's_order": {"agree": 2, "disagree": 1}}, "HSE06-D3(BJ) against r²SCAN+rVV10": {"on_each_member's_sign": {"agree": 3, "disagree": 0}, "on_each_pair's_order": {"agree": 3, "disagree": 0}, "mean_difference": -0.00667, "mean_absolute_difference_as_percent_of_the_mean_size": 9.3, "mean_absolute_difference_in_changes_between_members_as_percent_of_their_mean_size": 10.2}, "rev-vdW-DF2 against r²SCAN+rVV10": {"on_each_member's_sign": {"agree": 1, "disagree": 0, "too_close_to_tell": 2}, "on_each_pair's_order": {"agree": 3, "disagree": 0}, "mean_difference": 0.153, "mean_absolute_difference_as_percent_of_the_mean_size": 35.7, "mean_absolute_difference_in_changes_between_members_as_percent_of_their_mean_size": 3.4}, "ωB97M-V against r²SCAN+rVV10": {"on_each_member's_sign": {"agree": 3, "disagree": 0}, "on_each_pair's_order": {"agree": 3, "disagree": 0}, "mean_difference": -0.0267, "mean_absolute_difference_as_percent_of_the_mean_size": 14.0, "mean_absolute_difference_in_changes_between_members_as_percent_of_their_mean_size": 11.0}, "RPBE against r²SCAN+rVV10": {"on_each_member's_sign": {"agree": 1, "disagree": 2}, "on_each_pair's_order": {"agree": 2, "disagree": 1}, "mean_difference": 1.16, "mean_absolute_difference_as_percent_of_the_mean_size": 269.8, "mean_absolute_difference_in_changes_between_members_as_percent_of_their_mean_size": 12.7}}}, {"quantity": "the adsorption energy, in eV", "methods_and_checks": ["A model of a step in thermal atomic layer etching. Materials and reagents are varied systematically, so this pair needn't be a known or workable etch. A star marks what is bound to the surface. Each gas is the one written molecule, though some would condense or form dimers, as those of Al and Ga do strongly. Plane-wave PAW DFT on slabs in the DFT code, with no zero-point terms. A learned potential proposed the structures, r²SCAN+rVV10 converged them, and any other method is a single point on those. This sort missed our check against the temperatures at which chlorosilanes begin to exchange Cl for F on fluoride powders, which tests only an order. Over 14 cases, the path's highest point over the free reagent in r²SCAN+rVV10 put 16 of 22 like pairs (73%) in the measured order, where the mark was 75% and chance gives 50%. No other reagent or sort of surface was tested. Si(CH₃)₄, which doesn't react, lay above SiCl₄ on 5 of the 5 fluorides that have both values, where the mark was 5 of 6. No single step's measured barrier was found. RPBE has no dispersion term, so can put a state that dispersion binds, as it does a large adsorbed molecule, far too high. The methods' agreement is therefore also counted without it. A search with twice the effort and another seed led DFT to a highest saddle or a product over 0.1 eV lower in 8 of 28 repeated cases (by up to 1.19 eV), and to another sort of outcome in 3. On bare oxides alone, it found a lower one in 4 of 7. "], "members": [{"member": "Br", "note": "F* + BBr₃ → Br* + BFBr₂. The gas is bound as an adduct, by its B to the surface's O. Its starting surface lies 0.2 eV above its lowest form. Its own record lists a doubt.", "r²SCAN+rVV10": -1.14, "HSE06-D3(BJ)": -1.24, "rev-vdW-DF2": -0.92, "RPBE": 0.19, "ωB97M-V": -1.19}, {"member": "CH₃", "note": "F* + B(CH₃)₃ → CH₃* + BF(CH₃)₂. Its starting surface lies 0.2 eV above its lowest form. Its own record lists a doubt.", "r²SCAN+rVV10": -0.5, "HSE06-D3(BJ)": -0.45, "rev-vdW-DF2": -0.3, "RPBE": 0.55, "ωB97M-V": -0.5}, {"member": "Cl", "note": "F* + BCl₃ → Cl* + BFCl₂. The gas is bound as an adduct, by its B to the surface's O. Its starting surface lies 0.2 eV above its lowest form. Its own record lists a doubt.", "r²SCAN+rVV10": -1.1, "HSE06-D3(BJ)": -1.13, "rev-vdW-DF2": -0.89, "RPBE": 0.11, "ωB97M-V": -1.12}], "agreement": {"margin": 0.03, "all methods but RPBE": {"on_each_member's_sign": {"agree": 3, "disagree": 0}, "on_each_pair's_order": {"agree": 2, "disagree": 0, "too_close_to_tell": 1}}, "all methods": {"on_each_member's_sign": {"agree": 0, "disagree": 3}, "on_each_pair's_order": {"agree": 2, "disagree": 1}}, "HSE06-D3(BJ) against r²SCAN+rVV10": {"on_each_member's_sign": {"agree": 3, "disagree": 0}, "on_each_pair's_order": {"agree": 3, "disagree": 0}, "mean_difference": -0.0267, "mean_absolute_difference_as_percent_of_the_mean_size": 6.6, "mean_absolute_difference_in_changes_between_members_as_percent_of_their_mean_size": 23.4}, "rev-vdW-DF2 against r²SCAN+rVV10": {"on_each_member's_sign": {"agree": 3, "disagree": 0}, "on_each_pair's_order": {"agree": 2, "disagree": 0, "too_close_to_tell": 1}, "mean_difference": 0.21, "mean_absolute_difference_as_percent_of_the_mean_size": 23.0, "mean_absolute_difference_in_changes_between_members_as_percent_of_their_mean_size": 3.1}, "ωB97M-V against r²SCAN+rVV10": {"on_each_member's_sign": {"agree": 3, "disagree": 0}, "on_each_pair's_order": {"agree": 3, "disagree": 0}, "mean_difference": -0.0233, "mean_absolute_difference_as_percent_of_the_mean_size": 2.6, "mean_absolute_difference_in_changes_between_members_as_percent_of_their_mean_size": 7.8}, "RPBE against r²SCAN+rVV10": {"on_each_member's_sign": {"agree": 0, "disagree": 3}, "on_each_pair's_order": {"agree": 2, "disagree": 1}, "mean_difference": 1.2, "mean_absolute_difference_as_percent_of_the_mean_size": 131.0, "mean_absolute_difference_in_changes_between_members_as_percent_of_their_mean_size": 43.7}}}, {"quantity": "the reaction energy, in eV", "methods_and_checks": ["A model of a step in thermal atomic layer etching. Materials and reagents are varied systematically, so this pair needn't be a known or workable etch. A star marks what is bound to the surface. Each gas is the one written molecule, though some would condense or form dimers, as those of Al and Ga do strongly. Plane-wave PAW DFT on slabs in the DFT code, with no zero-point terms. A learned potential proposed the structures, r²SCAN+rVV10 converged them, and any other method is a single point on those. This sort missed our check against the temperatures at which chlorosilanes begin to exchange Cl for F on fluoride powders, which tests only an order. Over 14 cases, the path's highest point over the free reagent in r²SCAN+rVV10 put 16 of 22 like pairs (73%) in the measured order, where the mark was 75% and chance gives 50%. No other reagent or sort of surface was tested. Si(CH₃)₄, which doesn't react, lay above SiCl₄ on 5 of the 5 fluorides that have both values, where the mark was 5 of 6. No single step's measured barrier was found. RPBE has no dispersion term, so can put a state that dispersion binds, as it does a large adsorbed molecule, far too high. The methods' agreement is therefore also counted without it. A search with twice the effort and another seed led DFT to a highest saddle or a product over 0.1 eV lower in 8 of 28 repeated cases (by up to 1.19 eV), and to another sort of outcome in 3. On bare oxides alone, it found a lower one in 4 of 7. "], "members": [{"member": "Br", "note": "F* + BBr₃ → Br* + BFBr₂. The surfaces before and after are each in the lowest form that was found with the ligand on that atom, and not the path's own. In that form, 1 of the surface's own O has changed site. That state's energy includes this, on which the methods can differ much. Any moves count from a rebuilt surface, 0.21 eV below the prepared one in r²SCAN+rVV10, in which the Al atom has 4 F and 2 O as neighbours. An O and an F have also traded sites about 5 Å from that atom, which gives 0.05 eV of that gain. Its own record lists a doubt.", "r²SCAN+rVV10": -0.42, "rev-vdW-DF2": -0.31, "RPBE": -0.17, "HSE06-D3(BJ)": -0.5, "ωB97M-V": -0.45}, {"member": "CH₃", "note": "F* + B(CH₃)₃ → CH₃* + BF(CH₃)₂. The surfaces before and after are each in the lowest form that was found with the ligand on that atom, and not the path's own. Any moves count from a rebuilt surface, 0.21 eV below the prepared one in r²SCAN+rVV10, in which the Al atom has 4 F and 2 O as neighbours. An O and an F have also traded sites about 5 Å from that atom, which gives 0.05 eV of that gain. Its own record lists a doubt.", "r²SCAN+rVV10": 0.49, "rev-vdW-DF2": 0.43, "RPBE": 0.56, "HSE06-D3(BJ)": 0.4, "ωB97M-V": 0.42}, {"member": "Cl", "note": "F* + BCl₃ → Cl* + BFCl₂. The surfaces before and after are each in the lowest form that was found with the ligand on that atom, and not the path's own. In that form, 1 of the surface's own O has changed site. That state's energy includes this, on which the methods can differ much. Any moves count from a rebuilt surface, 0.21 eV below the prepared one in r²SCAN+rVV10, in which the Al atom has 4 F and 2 O as neighbours. An O and an F have also traded sites about 5 Å from that atom, which gives 0.05 eV of that gain. Its own record lists a doubt.", "r²SCAN+rVV10": -0.32, "rev-vdW-DF2": -0.23, "RPBE": -0.14, "HSE06-D3(BJ)": -0.36, "ωB97M-V": -0.34}], "agreement": {"margin": 0.03, "all methods but RPBE": {"on_each_member's_sign": {"agree": 3, "disagree": 0}, "on_each_pair's_order": {"agree": 3, "disagree": 0}}, "all methods": {"on_each_member's_sign": {"agree": 3, "disagree": 0}, "on_each_pair's_order": {"agree": 2, "disagree": 0, "too_close_to_tell": 1}}, "rev-vdW-DF2 against r²SCAN+rVV10": {"on_each_member's_sign": {"agree": 3, "disagree": 0}, "on_each_pair's_order": {"agree": 3, "disagree": 0}, "mean_difference": 0.0467, "mean_absolute_difference_as_percent_of_the_mean_size": 21.1, "mean_absolute_difference_in_changes_between_members_as_percent_of_their_mean_size": 18.7}, "HSE06-D3(BJ) against r²SCAN+rVV10": {"on_each_member's_sign": {"agree": 3, "disagree": 0}, "on_each_pair's_order": {"agree": 3, "disagree": 0}, "mean_difference": -0.07, "mean_absolute_difference_as_percent_of_the_mean_size": 17.1, "mean_absolute_difference_in_changes_between_members_as_percent_of_their_mean_size": 5.5}, "ωB97M-V against r²SCAN+rVV10": {"on_each_member's_sign": {"agree": 3, "disagree": 0}, "on_each_pair's_order": {"agree": 3, "disagree": 0}, "mean_difference": -0.04, "mean_absolute_difference_as_percent_of_the_mean_size": 9.8, "mean_absolute_difference_in_changes_between_members_as_percent_of_their_mean_size": 5.5}, "RPBE against r²SCAN+rVV10": {"on_each_member's_sign": {"agree": 3, "disagree": 0}, "on_each_pair's_order": {"agree": 2, "disagree": 0, "too_close_to_tell": 1}, "mean_difference": 0.167, "mean_absolute_difference_as_percent_of_the_mean_size": 40.7, "mean_absolute_difference_in_changes_between_members_as_percent_of_their_mean_size": 19.8}}}]}